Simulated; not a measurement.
{"formula": "TiSn", "space_group": "Pnma", "property": "electric field gradients and quadrupole couplings", "method": {"name": "r²SCAN", "program": "dft", "known_error": "In our tests on 74 crystals, 83 quadrupole couplings of various elements lay typically 10% from the measured ones, and within 25% four times in five, though small ones can be far off."}, "notes": ["The gradients are for atoms at rest. Vzz is the tensor's principal value of largest size. A coupling is the size of eQVzz/h, for the isotope's tabulated quadrupole moment Q (Stone, IAEA, INDC(NDS)-0833, 2021).", "Spin–orbit coupling is left out, which can move the gradients at and beside Sn. In our tests it moved some heavy elements' by next to nothing, and Bi's in Bi₂Se₃ by over half."], "caution": "Some of these results are doubtful; see the notes after them.", "values": {"sites": {"Ti": {"Vzz_1e21_V_per_m2": -0.93, "asymmetry": 0.03, "Vzz_axis": "towards a neighbouring Sn", "isotope": "49Ti", "quadrupole_coupling_size_MHz": 5.56, "highest_NQR_line_MHz": 1.19}, "Sn": {"Vzz_1e21_V_per_m2": 8.71, "asymmetry": 0.21}}}, "structure": {"cell": {"a": 7.087, "b": 4.177, "c": 5.453}, "sites": [["Ti", "4c", 0.1877, 0.25, 0.1515], ["Sn", "4c", 0.0482, 0.25, 0.6795]], "relaxed_in": "r²SCAN", "starting_structure": "a guess, made by putting other elements into a structure that a learned potential had relaxed, and scaling its cell"}, "ground_state": {"method": "r²SCAN", "program": "dft", "energy_above_hull_meV_per_atom": 181, "magnetic_order": "none"}, "notes_on_the_results": {"notes": ["Among the atoms of Ti, Vzz lies along 2 different directions.", "At Sn, a coarser mesh of k-points may change the gradient by up to a quarter, or by 0.04 × 10²¹ V/m² where it is small."]}, "run_times": {"this_property": ["r²SCAN single point with electric field gradients, 2 runs (8 atoms): 10 s (1,176 k-points) and 15 s (2,464 k-points) on 16 vCPUs (AMD EPYC)."]}}